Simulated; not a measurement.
{"material": "amorphous SiO₂/largely crystalline HfO₂ with an oxide layer of 50% Ga and 50% Lu", "family": "dipole layers between amorphous silica and largely crystalline hafnia", "design": {"dopant": "Ga", "codopant": "Lu", "share": 50}, "added_cations_1e14_per_cm2": {"Ga": 3.63, "Lu": 3.63}, "method": "Learned potentials made this structure. NEP89 quenched the two films, and PET-MAD relaxed them, and then, with every mass set to 25 u, melted the middle of the stack at 5000 K, held it at 3200 K for 4.5 ps, cooled it to 1400 K in 9 ps and then to 100 K, and relaxed it. r²SCAN at 500 eV (PAW, Γ point, dipole correction) then relaxed it for up to 12 steps, towards 0.12 eV/Å. Atoms tagged 0 stayed where the potentials put them, and those tagged 2 moved as one body. The undoped stacks' and crystalline oxides' values were calculated beforehand in the DFT code, with the same PAW files. A threshold shift is the vacuum step of a blank, which is the same stack with a layer of HfO₂, less this stack's.", "check_against_measurements": "This method missed its check: for six elements, differences between mean shifts were 0.32 V off, where 0.25 was allowed and predicting no change gives 0.44. That supports a large change's direction, and not its size. The other quantities are unchecked. No measured shift was compared for Ga. No measured shift was compared for Lu.", "limits": "There is no silicon channel, gate metal or fixed charge, and the layer was put at the interface by hand. The potentials have no explicit long-range electrostatics. PET-MAD's energies favour large dipoles more than r²SCAN's do, so it probably exaggerates differences between layers. The slab's free faces can set its gap. The melt's height is fixed by an assumed volume for each oxide, which the added thickness mostly repeats.", "note": "This is one small glass. Its step scatters from glass to glass by 0.6 to 1.2 V, depending on the layer, so only the mean of many is a prediction. A state's shares are as the DFT code divides it among the atoms, and another division would give other shares.", "zero_of_the_shifts": "The blank only adds HfO₂ to HfO₂, which should shift nothing, yet its vacuum step lies 0.26 ± 0.05 V from that of the stack with no layer, for an unknown cause. So the zero of these shifts is unsure by about that much, and those from the blank were mostly more negative than the measured ones.", "threshold_shift_of_all_cells_V": {"mean": 0.022, "standard_error": 0.071, "cells": 127, "mean_from_the_stack_with_no_layer": 0.288}, "r2SCAN": {"vacuum_step_hafnia_less_silica_eV": -1.492, "slab_gap_eV": 4.021, "highest_filled_state_shares": {"O": 0.91, "Si": 0.03, "Hf": 0.0, "Lu": 0.05, "Ga": 0.0}, "lowest_empty_state_shares": {"O": 0.4, "Si": 0.0, "Hf": 0.58, "Lu": 0.0, "Ga": 0.01}, "threshold_shift_V": -0.198, "largest_force_left_eV_per_angstrom": 0.292, "dopants": {"Ga": {"effective_coordination_number": 4.35, "oxygen_bond_angstrom": 1.881, "share_of_its_oxygens_on_Si": 0.44, "share_of_its_oxygens_on_Hf": 0.61}, "Lu": {"effective_coordination_number": 4.81, "oxygen_bond_angstrom": 2.187, "share_of_its_oxygens_on_Si": 0.56, "share_of_its_oxygens_on_Hf": 0.44}}, "Si_O_Si_bridges": 37, "oxygens_on_one_Si": 22, "O_O_bonds": 0}, "structure_from_the_learned_potentials": {"cell_angstrom": [10.5, 10.5, 29.0], "elements": "O O O O O O O O O Si O O Si Si O Si Si Si O O O O O O O Si O O O O O Si O O O O O O O O O O Si Si Si O Si O O O Si O O O Si Si O O Si Si Si O Si O Si Si O O Si O Si Si O Hf O O O O O O O Hf Hf O O O Hf Hf O Hf O O O Hf Hf O Hf O O O Hf O O O O O O Hf O O O O Hf O O Hf O Hf Hf O O O O Hf O Hf O O O O O Hf O Hf Hf O Hf Hf O Hf O Hf O O Lu O O O O O Ga O Ga O Ga Ga O Lu O Lu O O Lu O", "tags": "10010001001010111010110111011000110111100011001000000010111011111011000022212112122111212112221111111212121121222111112212211211122222122122212211111111111111111111", "positions_angstrom": [[4.307, 2.925, 9.017], [7.977, 2.748, 6.972], [0.426, 9.484, 7.554], [1.993, 2.379, 17.202], [2.584, 2.646, 5.844], [4.185, 0.449, 6.306], [9.515, 9.741, 5.368], [2.003, 6.276, 10.046], [2.039, 4.202, 7.871], [7.746, 1.691, 8.168], [0.097, 10.466, 12.279], [6.371, 1.012, 7.711], [3.081, 1.786, 9.317], [0.568, 9.525, 5.928], [5.761, 4.182, 13.576], [5.06, 4.359, 9.434], [9.129, 10.132, 15.398], [9.56, 9.828, 8.342], [3.953, 8.344, 10.304], [1.297, 8.131, 5.431], [8.563, 6.194, 10.238], [3.844, 0.448, 9.859], [8.597, 4.931, 5.731], [6.641, 6.977, 11.878], [7.392, 2.02, 9.725], [1.393, 3.732, 16.612], [0.085, 3.268, 6.343], [9.906, 5.943, 15.504], [5.116, 4.318, 11.072], [8.351, 9.051, 7.587], [9.152, 0.88, 8.172], [5.559, 10.349, 6.964], [5.211, 9.969, 16.304], [8.928, 6.106, 12.949], [2.138, 6.81, 7.606], [2.048, 2.188, 10.446], [9.624, 9.523, 9.908], [6.14, 2.022, 12.017], [8.326, 0.546, 14.361], [9.245, 4.48, 8.314], [2.243, 1.184, 7.997], [7.773, 6.522, 7.682], [8.201, 6.889, 11.667], [2.708, 7.472, 10.947], [9.147, 3.828, 6.806], [1.614, 5.299, 5.548], [5.103, 3.284, 12.378], [8.038, 7.598, 5.345], [1.598, 0.23, 5.595], [6.657, 4.666, 8.941], [1.607, 3.85, 6.352], [4.051, 5.562, 8.864], [10.165, 6.702, 6.711], [6.602, 9.758, 5.824], [6.857, 1.07, 10.938], [1.216, 6.734, 6.271], [2.371, 0.01, 13.856], [1.1, 5.638, 13.022], [4.76, 9.642, 9.732], [2.69, 1.112, 6.428], [5.619, 0.838, 17.152], [1.575, 8.384, 11.607], [9.363, 9.846, 11.458], [3.413, 6.709, 12.271], [2.357, 6.445, 13.544], [8.066, 5.465, 8.862], [3.671, 2.734, 12.755], [8.274, 0.612, 11.686], [8.619, 6.443, 6.309], [5.19, 9.317, 8.196], [2.451, 5.576, 8.619], [8.099, 9.102, 5.975], [5.598, 3.855, 21.838], [4.129, 7.356, 23.225], [2.833, 2.109, 23.6], [4.226, 9.058, 19.576], [5.275, 9.105, 23.651], [6.868, 5.52, 20.041], [7.334, 4.053, 17.778], [8.128, 3.857, 21.648], [4.873, 8.083, 14.587], [6.715, 5.605, 22.128], [1.464, 2.108, 22.125], [1.893, 2.071, 19.866], [9.313, 5.496, 19.551], [4.454, 0.942, 18.282], [1.466, 9.107, 22.123], [0.296, 5.895, 18.292], [0.026, 2.105, 23.652], [0.374, 1.378, 17.997], [10.138, 9.052, 14.597], [2.834, 9.11, 23.598], [2.832, 5.612, 23.599], [4.128, 0.355, 23.228], [5.667, 5.085, 18.413], [4.043, 5.799, 19.442], [2.869, 3.899, 19.486], [0.045, 3.976, 17.529], [1.588, 7.478, 18.01], [2.308, 4.968, 17.265], [8.901, 7.326, 14.65], [2.878, 7.357, 21.64], [1.658, 9.041, 20.082], [5.273, 5.605, 23.65], [7.06, 0.485, 17.814], [8.083, 5.608, 23.604], [7.007, 2.164, 20.076], [6.075, 8.093, 16.245], [0.348, 3.858, 21.838], [7.286, 9.09, 19.99], [0.349, 7.358, 21.838], [0.027, 9.107, 23.651], [9.379, 7.357, 23.23], [5.204, 5.149, 16.461], [9.43, 2.168, 19.189], [3.089, 7.521, 19.446], [6.623, 7.084, 17.968], [10.198, 4.527, 13.915], [4.127, 3.855, 23.228], [8.129, 0.357, 21.646], [9.606, 7.651, 18.338], [8.085, 2.109, 23.605], [8.13, 7.356, 21.646], [8.267, 3.726, 19.513], [1.517, 5.53, 19.889], [6.716, 2.107, 22.13], [9.877, 10.291, 19.009], [4.606, 3.46, 18.888], [1.141, 3.736, 15.058], [2.878, 0.358, 21.642], [5.6, 0.357, 21.838], [9.381, 0.356, 23.229], [0.35, 0.357, 21.834], [1.464, 5.609, 22.124], [3.118, 0.196, 19.458], [5.275, 2.106, 23.655], [6.716, 9.107, 22.128], [8.031, 0.459, 19.505], [5.602, 7.356, 21.837], [9.378, 3.856, 23.232], [8.084, 9.11, 23.603], [7.966, 7.257, 19.469], [2.876, 3.857, 21.644], [0.026, 5.607, 23.653], [6.663, 3.74, 15.556], [6.128, 10.167, 10.537], [3.36, 5.658, 14.537], [7.033, 6.701, 14.984], [9.952, 0.572, 16.421], [8.822, 8.412, 12.038], [0.52, 8.938, 18.575], [8.455, 3.429, 14.328], [3.58, 5.994, 16.305], [10.444, 2.749, 12.807], [8.928, 1.89, 13.367], [1.186, 9.235, 13.236], [5.727, 2.052, 16.128], [1.875, 1.759, 12.466], [1.983, 7.835, 14.322], [3.329, 9.302, 15.389], [8.069, 8.932, 15.894], [3.992, 7.634, 17.014], [5.399, 6.35, 13.384], [1.778, 10.322, 17.909]]}, "structure_after_r2SCAN": {"cell_angstrom": [10.5, 10.5, 29.0], "elements": "O O O O O O O O O Si O O Si Si O Si Si Si O O O O O O O Si O O O O O Si O O O O O O O O O O Si Si Si O Si O O O Si O O O Si Si O O Si Si Si O Si O Si Si O O Si O Si Si O Hf O O O O O O O Hf Hf O O O Hf Hf O Hf O O O Hf Hf O Hf O O O Hf O O O O O O Hf O O O O Hf O O Hf O Hf Hf O O O O Hf O Hf O O O O O Hf O Hf Hf O Hf Hf O Hf O Hf O O Lu O O O O O Ga O Ga O Ga Ga O Lu O Lu O O Lu O", "tags": "10010001001010111010110111011000110111100011001000000010111011111011000022212112122111212112221111111212121121222111112212211211122222122122212211111111111111111111", "positions_angstrom": [[4.299, 2.916, 8.943], [7.977, 2.748, 6.972], [0.426, 9.484, 7.554], [2.231, 1.581, 16.499], [2.584, 2.646, 5.844], [4.185, 0.449, 6.306], [9.515, 9.741, 5.368], [1.968, 6.234, 10.031], [2.039, 4.202, 7.871], [7.746, 1.691, 8.168], [0.026, 10.355, 12.338], [6.371, 1.012, 7.711], [3.085, 1.786, 9.31], [0.568, 9.525, 5.928], [5.851, 3.973, 13.447], [5.054, 4.336, 9.396], [9.079, 9.806, 15.21], [9.56, 9.828, 8.342], [3.89, 8.344, 10.265], [1.297, 8.131, 5.431], [8.614, 6.105, 10.253], [3.884, 0.462, 9.848], [8.597, 4.931, 5.731], [6.675, 6.802, 11.854], [7.372, 1.995, 9.72], [1.664, 3.006, 16.103], [0.085, 3.268, 6.343], [10.073, 5.39, 15.557], [5.076, 4.21, 11.033], [8.351, 9.051, 7.587], [9.152, 0.88, 8.172], [5.559, 10.349, 6.964], [5.142, 9.517, 16.312], [9.006, 6.001, 12.983], [2.138, 6.81, 7.606], [2.082, 2.176, 10.468], [9.722, 9.478, 9.878], [6.115, 1.852, 11.96], [8.288, 0.265, 14.206], [9.245, 4.48, 8.314], [2.243, 1.184, 7.997], [7.773, 6.522, 7.682], [8.241, 6.778, 11.69], [2.681, 7.436, 10.904], [9.147, 3.828, 6.806], [1.614, 5.299, 5.548], [5.11, 3.12, 12.284], [8.038, 7.598, 5.345], [1.598, 0.23, 5.595], [6.657, 4.666, 8.941], [1.607, 3.85, 6.352], [4.051, 5.562, 8.864], [10.165, 6.702, 6.711], [6.602, 9.758, 5.824], [6.856, 0.961, 10.868], [1.216, 6.734, 6.271], [2.329, -0.206, 13.804], [1.101, 5.46, 12.885], [4.739, 9.619, 9.715], [2.69, 1.112, 6.428], [5.713, 0.411, 17.008], [1.512, 8.299, 11.563], [9.366, 9.721, 11.411], [3.41, 6.652, 12.186], [2.358, 6.265, 13.42], [8.066, 5.465, 8.862], [3.711, 2.566, 12.748], [8.283, 0.494, 11.578], [8.619, 6.443, 6.309], [5.19, 9.317, 8.196], [2.451, 5.576, 8.619], [8.099, 9.102, 5.975], [5.782, 3.23, 21.449], [4.312, 6.731, 22.836], [3.016, 1.484, 23.211], [4.366, 8.425, 19.288], [5.458, 8.48, 23.262], [7.093, 4.92, 19.665], [7.394, 3.497, 17.429], [8.311, 3.232, 21.259], [4.743, 7.67, 14.646], [6.898, 4.98, 21.74], [1.647, 1.483, 21.736], [2.043, 1.463, 19.399], [9.521, 4.864, 18.977], [4.712, 0.516, 18.289], [1.649, 8.482, 21.734], [0.423, 5.248, 17.639], [0.21, 1.48, 23.263], [0.611, 0.904, 17.663], [10.067, 8.67, 14.434], [3.017, 8.485, 23.209], [3.015, 4.986, 23.21], [4.312, -0.27, 22.839], [5.792, 4.669, 18.054], [4.272, 5.159, 19.371], [3.055, 3.368, 19.137], [0.355, 3.131, 17.116], [1.744, 6.826, 17.53], [2.464, 4.288, 16.837], [8.984, 6.917, 14.849], [3.062, 6.732, 21.252], [1.798, 8.381, 19.658], [5.456, 4.98, 23.261], [7.226, 0.045, 17.474], [8.266, 4.983, 23.215], [7.179, 1.545, 19.703], [6.053, 7.693, 16.16], [0.532, 3.233, 21.45], [7.555, 8.493, 19.583], [0.533, 6.733, 21.448], [0.21, 8.482, 23.262], [9.562, 6.732, 22.842], [5.367, 4.702, 16.07], [9.599, 1.607, 18.845], [3.244, 6.841, 19.046], [6.896, 6.523, 17.651], [10.249, 4.219, 13.665], [4.31, 3.23, 22.84], [8.312, -0.268, 21.257], [9.77, 7.09, 17.802], [8.268, 1.484, 23.216], [8.313, 6.731, 21.257], [8.376, 3.132, 19.125], [1.712, 4.948, 19.428], [6.899, 1.482, 21.741], [10.147, 9.739, 18.578], [4.68, 3.024, 18.226], [1.285, 3.202, 14.564], [3.061, -0.268, 21.253], [5.784, -0.268, 21.449], [9.564, -0.27, 22.84], [0.533, -0.268, 21.445], [1.647, 4.984, 21.736], [3.292, -0.457, 19.135], [5.458, 1.481, 23.266], [6.9, 8.482, 21.739], [8.275, -0.126, 19.121], [5.786, 6.731, 21.448], [9.562, 3.231, 22.843], [8.267, 8.484, 23.214], [8.238, 6.649, 19.09], [3.059, 3.232, 21.255], [0.209, 4.982, 23.264], [6.709, 3.172, 15.315], [6.138, 10.055, 10.497], [3.344, 5.338, 14.29], [7.08, 6.458, 14.821], [10.05, 0.207, 16.118], [8.8, 8.306, 11.916], [0.723, 8.335, 18.096], [8.546, 3.106, 14.152], [3.7, 5.468, 16.038], [10.369, 2.586, 12.459], [8.999, 1.565, 13.169], [1.11, 9.029, 13.208], [5.676, 1.515, 15.865], [1.89, 1.65, 12.502], [1.963, 7.601, 14.276], [3.201, 9.147, 15.369], [8.065, 8.619, 15.79], [4.274, 6.837, 17.144], [5.42, 6.098, 13.308], [2.063, 9.656, 17.414]]}, "run_times": ["melt and quench of 2 cells with the learned potential PET-MAD, 64 runs (164 atoms): 2,019 to 6,539 s each on 4 vCPUs (AMD EPYC, Intel Xeon).", "r²SCAN relaxation, 128 runs (164 atoms): 152 to 1,283 s each on 16 vCPUs (AMD EPYC, Intel Xeon).", "HSE06 single point, 3 runs (164 atoms): 629 to 732 s each on 16 vCPUs (AMD EPYC)."]}